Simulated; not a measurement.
{"formula": "VSe2O6", "space_group": "P4cc", "property": "relaxed structure and formation energy", "method": {"name": "r²SCAN+U (U = 1 eV on V)", "program": "dft", "known_error": "On oxides and halides with a U in our tests, it missed measured formation enthalpies by 0.03 eV per atom and volumes by 1% on average. Its competing phases and elements may have used any of our builds. Put on one zero, their energies agreed within 0.13 meV per atom in nine of ten, but about one magnetic run in fifty ended in another state."}, "notes": ["A learned potential took the relaxation's first steps, and DFT finished it. No distortion of lower symmetry was looked for, except any that an order of spins or orbitals brings, so the crystal may be unstable against one.", "The hull is built from a list of measured and predicted phases of these elements, in the same method. Most of those were relaxed by a learned potential and then loosely by DFT, which in a few left the potential's cell as it was.", "The energies of the metals with a U, and of O₂, F₂ and Cl₂, each have a shift that is fitted to measured formation enthalpies.", "A label such as V1 counts that element's sites, in the structure's order.", "The formation energy is relative to V's fitted energy, trigonal Se and O₂'s fitted energy.", "A real form can lie above another if it is made at high pressure or temperature. DFT can also misrank two forms, as r²SCAN puts rutile above anatase, and hcp Co above bcc.", "In our tests on six oxides and oxyhalides of Ti or V with one d electron, the gap in r²SCAN with a U was 0.1 to 0.7 eV too narrow in three, but about 0.8 too wide in the three whose measured gaps are only 0.1 to 0.2 eV.", "r²SCAN+U can choose the wrong magnetic order, or give one to a crystal that really has none.", "A U can give moments to a compound with one d electron that really has none, as it does the metal SrVO₃, and VO₂, whose ions really pair."], "caution": "Some of these results are doubtful; see the notes after them.", "structure": {"cell": {"a": 11.269, "c": 7.845}, "sites": [["V", "2a", 0, 0, 0], ["V", "2b", 0.5, 0.5, 0.2477], ["V", "4c", 0, 0.5, 0.074], ["Se", "8d", 0.1021, 0.2406, 0.1716], ["Se", "8d", 0.2825, 0.3679, 0.5679], ["O", "2a", 0, 0, 0.2921], ["O", "2b", 0.5, 0.5, 0.4562], ["O", "4c", 0, 0.5, 0.2789], ["O", "8d", 0.0926, 0.3512, 0.0296], ["O", "8d", 0.1216, 0.1228, 0.5423], ["O", "8d", 0.1446, 0.4049, 0.5211], ["O", "8d", 0.2546, 0.2548, 0.7335], ["O", "8d", 0.3277, 0.4748, 0.7057]], "relaxed_in": "r²SCAN+U (U = 1 eV on V)", "before_relaxation": {"source": "a calculated one from the Materials Project", "space_group": "P4cc", "cell": {"a": 11.261, "c": 7.767}, "sites": [["V", "2a", 0, 0, 0], ["V", "2b", 0.5, 0.5, 0.2454], ["V", "4c", 0, 0.5, 0.0671], ["Se", "8d", 0.1024, 0.2407, 0.1709], ["Se", "8d", 0.283, 0.3684, 0.5647], ["O", "2a", 0, 0, 0.2873], ["O", "2b", 0.5, 0.5, 0.4589], ["O", "4c", 0, 0.5, 0.277], ["O", "8d", 0.0931, 0.351, 0.0255], ["O", "8d", 0.1209, 0.1239, 0.5403], ["O", "8d", 0.1444, 0.4047, 0.5163], ["O", "8d", 0.2549, 0.2556, 0.7326], ["O", "8d", 0.3272, 0.4761, 0.7053]]}}, "values": {"formation_energy_eV_per_atom": -1.393, "energy_above_hull_meV_per_atom": 15, "band_gap_eV": 1.83, "gap_is_direct": true, "least_direct_gap_eV": 1.83, "density_g_per_cm3": 4.07, "volume_Å3_per_atom": 13.84, "magnetic_order": "ferrimagnetic", "kind_of_order_is_decided_in_this_method": false, "net_moment_μB_per_formula_unit": 0.5, "dimensions_of_bonding": 3, "is_polar": true, "nearest_neighbours_Å": {"V–O": 1.61, "Se–O": 1.65}, "neighbours": {"V1, V2 and V3": "6 O (1 at 1.61 to 1.64, 4 at 1.98 to 2.01 and 1 at 2.29 to 2.32 Å) [VO₆ octahedron, uneven bonds, angles 78 to 102°]", "Se1 and Se2": "3 O at 1.65 to 1.85 Å [SeO₃ trigonal pyramid]", "O1, O2 and O3": "2 V (1 at 1.61 to 1.64 and 1 at 2.29 to 2.32 Å) (180° apart)", "O4, O5, O6 and O8": "1 Se at 1.65 to 1.70 Å and 1 V at 1.98 to 2.01 Å (Se–O–V 120 to 149°)", "O7": "2 Se at 1.79 and 1.85 Å (119° apart)"}, "shortest_distances_of_other_pairs_Å": {"V–V": 3.92}, "lowest_mixture_of_other_formulas": [{"formula": "VO(SeO3)", "space_group": "P2_1/c", "share_of_atoms": 0.667, "formation_energy_eV_per_atom": -1.665, "structure_is_from": "the Materials Project"}, {"formula": "SeO2", "space_group": "P4_2/mbc", "share_of_atoms": 0.333, "formation_energy_eV_per_atom": -0.803, "structure_is_from": "the Materials Project"}], "energy_above_that_mixture_meV_per_atom": -16}, "notes_on_the_results": {"notes": ["Through its 6 O, each V shares corners with 2 V (V–O–V 180°) and 4 Se. Through its 3 O, each Se shares corners with 2 V and 1 Se (Se–O–Se 119°).", "The strongest bonds, judged by their lengths, form a three-dimensional network, which would be layers without the V–O bonds of 2.29 Å or more.", "The crystal lies 15 meV per atom above another structure of this formula, one built by analogy with a form of MnSe₂O₆, in space group P2_1/c. That structure has a formation energy of −1.408 eV per atom and 15.1 Å³ per atom, and is listed with 18 atoms in its primitive cell. On its own mesh of k-points, that structure's gap is 0.9 eV in r²SCAN+U (a full calculation may find another magnetic order, and a gap that differs by about 1 eV).", "The relaxed crystal is itself among the listed phases, one from the Materials Project, and the Materials Project or the COD lists a sample in its space group.", "The magnetic order is undecided, since the lowest states are too close to rank with confidence.", "The gap depends on the order: in r²SCAN+U and on the same k-points, another state, with opposed spins and no net moment, has a gap that is 0.20 eV wider.", "Occupations of the d shells' natural orbitals, out of 1 for each spin, with U = 1 eV on V: V1, majority 0.98, 0.35, 0.29 × 2, 0.24 and minority 0.30, 0.24, 0.22 × 2, 0.08; V2, majority 0.98, 0.35, 0.29 × 2, 0.25 and minority 0.30, 0.24, 0.22 × 2, 0.08; V3, majority 0.98, 0.36, 0.29, 0.28, 0.23 and minority 0.31, 0.23, 0.22, 0.21, 0.08.", "The electrons with a U may settle in several states, and this is the lowest that a search found in this cell.", "The band gap is direct, at X. Both edges of the gap belong to the majority spin. The valence bands are as high at M, to within 0.01 eV."]}, "run_times": {"relaxation_and_ground_state": ["The learned potential PET-OMat, first guess at the structure, which DFT may not use (72 atoms): 12 s on 4 vCPUs (AMD EPYC).", "r²SCAN+U single point, 49 runs (spin-polarised): from 15 s (72 atoms, 8 k-points, light settings) to 2.1 min (72 atoms, 54 k-points) on 16 vCPUs, summing to 32 min.", "r²SCAN+U single point (72 atoms, 8 k-points, light settings): 34 s on 4 vCPUs (AMD EPYC).", "r²SCAN+U search for the lowest filling of the orbitals, 2 runs (72 atoms, 4 k-points, spin-polarised, light settings): 1.9 to 4.1 min each on 4 vCPUs (AMD EPYC).", "r²SCAN+U relaxation (72 atoms, 8 k-points, spin-polarised, 9 steps): 69 s on 16 vCPUs (AMD EPYC).", "r²SCAN+U single point with band energies, 2 runs (72 atoms, 54 k-points, spin-polarised): 3.0 min (bands at 26 k-points) and 3.5 min (bands at 33 k-points) on 16 vCPUs (AMD EPYC).", "Together these used 11 vCPU-hours."]}}